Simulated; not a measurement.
{"formula": "NbIr", "space_group": "P4/mmm", "property": "a first look at the mean thermal expansion and, from orthorhombic up, each axis's", "method": {"name": "quasi-harmonic phonons in a learned potential, starting from the crystal as relaxed in r²SCAN", "program": "the learned potential PET-OMat", "settings": {"potential": "PET-OMat"}, "in_general": "The potential, not DFT, relaxes the crystal, whose phonons are calculated with it pulled and pushed. Grüneisen's relation gives the expansion, at the volume of 0 K. A potential's phonons can change erratically with strain. Which axis expands most is often wrong. The potential gives the forces and stresses. Our own scripts relax the crystal and take its compliance and force constants by finite differences, phonopy interpolates those, and the scripts sum over the modes."}, "caution": "Some of these results are doubtful; see the notes after them.", "structure": {"cell": {"a": 2.861, "c": 3.869}, "sites": [["Nb", "1a", 0, 0, 0], ["Ir", "1d", 0.5, 0.5, 0.5]], "relaxed_in": "r²SCAN", "starting_structure": "a measured one from the Crystallography Open Database"}, "values": {"mean_linear_thermal_expansion_at_300_K_by_a_learned_potential_in_10⁻⁶/K": null, "mean_linear_thermal_expansion_from_300_to_1000_K_by_a_learned_potential_in_10⁻⁶/K": null, "mean_Grüneisen_parameter_at_300_K_by_a_learned_potential": null, "thermal_pressure_coefficient_at_300_K_by_a_learned_potential_in_MPa/K": null, "Reuss_bulk_modulus_at_300_K_by_a_learned_potential_in_GPa": null, "heat_capacity_at_constant_pressure_at_300_K_by_a_learned_potential_in_J/(K·mol_of_atoms)": null, "thermal_expansion_along_a_at_300_K_by_a_learned_potential_in_10⁻⁶/K": null, "thermal_expansion_along_b_at_300_K_by_a_learned_potential_in_10⁻⁶/K": null, "thermal_expansion_along_c_at_300_K_by_a_learned_potential_in_10⁻⁶/K": null}, "notes_on_the_results": {"notes": ["Thermal expansion, quasi-harmonic to first order, in the learned potential PET-OMat, which learned PBE: not settled, since on a structure that the potential relaxed and DFT didn't, the crystal's phonons, averaged over its pulls and pushes, have an imaginary mode of 30i cm⁻¹ at q = (0.23, 0.19, 0.47), which has 54% of its kinetic energy on Nb. It may be unstable, or turn so under a slight strain, but a potential can also invent such a mode. Here q is in the reciprocal axes of the conventional cell."]}, "run_times": {"this_calculation": ["The learned potential PET-OMat, relaxation (2 atoms): 17 s on 4 vCPUs (Intel Xeon).", "The learned potential PET-OMat, relaxation, and quasi-harmonic phonons in supercells (2-atom unit cell): 42 s on 4 vCPUs (Intel Xeon).", "Together these used 3.9 vCPU-minutes."]}}